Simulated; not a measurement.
{"formula": "K2P3", "space_group": "Fmmm", "property": "lattice thermal conductivity", "of": {"temperature_K": 600}, "method": {"name": "the phonons' Boltzmann equation with three-phonon, four-phonon and isotope scattering, and wave-like tunnelling between branches, on forces from r²SCAN+rVV10", "program": "The DFT code, phono3py 4.13 and FourPhonon 1.3, with our own scripts for the force constants", "known_error": "In our tests near 300 K, some in PBEsol, crystals that were too anharmonic for this method or had imaginary modes came out at 0.3 to 4 times the measured value."}, "notes": ["An element's sites are numbered in the order in which the structure lists them.", "Wavevectors q are in the reciprocal axes of the conventional cell."], "caution": "Some of these results are doubtful; see the notes after them.", "structure": {"cell": {"a": 8.528, "b": 9.277, "c": 14.135}, "sites": [["K", "8f", 0.25, 0.25, 0.25], ["K", "8h", 0, 0.2275, 0], ["P", "8i", 0, 0, 0.3466], ["P", "16n", 0.2184, 0, 0.4238]], "relaxed_in": "r²SCAN+rVV10", "starting_structure": "a calculated one from the Materials Project"}, "values": {"conductivity_W_per_m_K": null}, "ground_state": {"method": "r²SCAN+rVV10", "program": "dft", "energy_above_hull_meV_per_atom": 0, "magnetic_order": "none"}, "notes_on_the_results": {"notes": ["The conductivity isn't settled, since at 600 K the calculated widths of its phonons are on average 21.9% of their frequencies, counting none as over 100%, and we trust this perturbation theory only up to 8%. Without four-phonon scattering, whose calculated rates are unsure once they are so high, the mean width would be 7.7%. The fitted force constants give no imaginary phonon.", "The solution itself came to 0.68 W/(m K), as a mean over directions. That and the figures below may be far off, and count as no values. In our tests, crystals that were too anharmonic mostly came out at 0.4 to 0.9 times their measured conductivities, but CuI at 4 times. The force constants were fitted to the forces in 128 randomly displaced supercells, with Born charges found by perturbation theory with r²SCAN.", "By direction, the solution came to 0.73 W/(m K) along a, 0.65 along b and 0.65 along c.", "The heat capacity is 1.44 MJ/(m³ K). In displacements as large as classical thermal motion's, the cubic forces are 29% of the harmonic ones. The strongest bonds set that figure, which says little of a loosely held atom. Over all the modes, most of which carry little heat, the phonons' widths are on average 21.9% of their frequencies, and would be 7.7% without four-phonon scattering. Four-phonon collisions make 22% of the scattering of those that carry the heat.", "Half of the heat is carried by phonons below 34 cm⁻¹, and nine tenths below 88, in a spectrum that reaches 516 and whose widest gap runs from 210 to 354. Half is carried by free paths of over 10 nm, in modes that hold 0.54% of the heat capacity. Half is carried by phonons that are faster than 2.2 km/s, and half by those that live longer than 3.5 ps. These medians follow whichever modes still carry the heat, so more scattering can raise them.", "By frequency, in steps of 20 cm⁻¹ from zero, the shares of the heat are 24, 35, 22, 5, 6 and 3%, with 4% above 120. By branch, counted from the lowest at each wavevector, the first 6 carry 31, 28, 24, 2, 4 and 2%, and the other 24 together 9%.", "These are the 8 modes with the largest shares of the heat on this mesh of 980 wavevectors, each with its number of equivalent wavevectors, its frequency, speed and lifetime, and their joint share: branch 3 at q = (0, 1/7, 0), ×2, 24 cm⁻¹, 4.6 km/s, 16 ps, 4.3%; branch 1 at q = (1/7, 0, 0), ×2, 12 cm⁻¹, 2.1 km/s, 56 ps, 3.6%; branch 1 at q = (0, 0, 1/5), ×2, 10 cm⁻¹, 2.0 km/s, 66 ps, 3.1%; branch 3 at q = (0, 0, 1/5), ×2, 20 cm⁻¹, 4.1 km/s, 15 ps, 2.9%; branch 3 at q = (1/7, 0, 1/5), ×4, 28 cm⁻¹, 3.8 km/s, 8.9 ps, 2.9%; branch 3 at q = (1/7, 1/7, 1/5), ×8, 38 cm⁻¹, 4.2 km/s, 2.9 ps, 2.1%; branch 2 at q = (0, 1/7, 1/5), ×4, 17 cm⁻¹, 2.4 km/s, 17 ps, 2.1%; branch 3 at q = (0, 1/7, 1/5), ×4, 29 cm⁻¹, 4.1 km/s, 5.3 ps, 2.0%. The modes nearest Γ also stand for the longer waves that the mesh misses, so their shares, and those of the lowest frequencies, depend on the mesh. The four-phonon rates are sampled at random, so the lifetime and share of a mode that is scattered mostly that way can be far off.", "It would be 31% higher without four-phonon scattering, the same with one isotope of each element, and the same by relaxation times, which treat every collision as resisting the flow. Tunnelling between modes gives 37% of it, or 0.25 W/(m K), which is left out of the shares of the heat above. Our own correction for the longest sound waves, which phono3py's mesh samples poorly, gives 9% of the conductivity. In grains of 100 nm, whose walls scatter every phonon, it is 0.60 W/(m K), or 88% as much. That includes 0.25 W/(m K) of tunnelling, which was calculated again with the walls' scattering added to the modes' widths. Of the heat in those grains, tunnelling aside, half is carried below 38 cm⁻¹ and nine tenths below 94, and the lowest three branches carry 80%. With tunnelling, the conductivity within such a grain is 0.66 W/(m K) along a, 0.58 along b and 0.57 along c. Tunnelling isn't calculated again for the mean values without four-phonon scattering and with one isotope of each element, but is held at 0.25 W/(m K).", "By the fitted force constants, the lowest optical mode at Γ is 61 cm⁻¹, moving the atoms mostly along b, with 93% of its kinetic energy on P (52% on P2 and 41% on P1); and the lowest mode of the waves that double the cell, at the zone-boundary point q = (0, 0, 1), is 38 cm⁻¹, moving the atoms mostly along a, with 66% of its kinetic energy on P (45% on P2 and 21% on P1) and 34% on K (29% on K2). Under 40 cm⁻¹ the fit can be off by tens of cm⁻¹, and can hide a weak instability. A mode can be low because its atoms are heavy, so these shares needn't show which atom is held most loosely.", "At 600 K its phonons are strongly damped. Heat then also shifts their frequencies, which is left out, and can change the value by a third or more.", "A separate calculation of its harmonic spectrum, by frozen waves, found no imaginary mode at its own wavevectors.", "The remaining notes are on the crystal's structure and ground state.", "At its size, the gap in r²SCAN+rVV10 is typically 20 to 40% too narrow, by our tests, and can be under half the real one."]}, "run_times": {"this_property": ["Drawing of randomly displaced supercells: 2 s on 4 vCPUs (AMD EPYC).", "r²SCAN+rVV10 single point, 122 runs: from 5 s (30 atoms, 2×2×2 k-mesh) to 19 s (50 atoms, 2×2×2 k-mesh) on 16 vCPUs (AMD EPYC), summing to 19 min.", "r²SCAN+rVV10 single point, 10 runs (30 atoms, 6 k-points): 13 to 20 s each on 4 vCPUs (AMD EPYC), summing to 2.7 min.", "r²SCAN DFPT permittivity and Born charges with their ground state (10 atoms, 75 k-points, further k-points of its own for the field's response): 20 s on 16 vCPUs (AMD EPYC).", "phono3py and FourPhonon, phonon Boltzmann transport with three-phonon scattering and randomly sampled four-phonon processes, after a fit of force constants to given forces (10 atoms, 980 three-phonon q-points): 3.4 min on 16 vCPUs (Intel Xeon).", "Together these used 6.4 vCPU-hours."]}}